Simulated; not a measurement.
{"material": "amorphous SiO₂/largely crystalline HfO₂ with an oxide layer of 75% La and 25% P", "family": "dipole layers between amorphous silica and largely crystalline hafnia", "design": {"dopant": "La", "codopant": "P", "share": 25}, "added_cations_1e14_per_cm2": {"La": 5.44, "P": 1.81}, "method": "Learned potentials made this structure. NEP89 quenched the two films, and PET-MAD relaxed them, and then, with every mass set to 25 u, melted the middle of the stack at 5000 K, held it at 3200 K for 4.5 ps, cooled it to 1400 K in 9 ps and then to 100 K, and relaxed it. r²SCAN at 500 eV (PAW, Γ point, dipole correction) then relaxed it for up to 12 steps, towards 0.12 eV/Å. Atoms tagged 0 stayed where the potentials put them, and those tagged 2 moved as one body. The undoped stacks' and crystalline oxides' values were calculated beforehand in the DFT code, with the same PAW files. A threshold shift is the vacuum step of a blank, which is the same stack with a layer of HfO₂, less this stack's. In trials with P alone, no chain of bonds joined the silica to the hafnia in 3 of 16 cells. The shift of such a cell is that of two separate faces with the oxide between them, and not of a bonded gate stack.", "check_against_measurements": "This method missed its check: for six elements, differences between mean shifts were 0.32 V off, where 0.25 was allowed and predicting no change gives 0.44. That supports a large change's direction, and not its size. The other quantities are unchecked. No measured shift was compared for P.", "limits": "There is no silicon channel, gate metal or fixed charge, and the layer was put at the interface by hand. The potentials have no explicit long-range electrostatics. PET-MAD's energies favour large dipoles more than r²SCAN's do, so it probably exaggerates differences between layers. The slab's free faces can set its gap. The melt's height is fixed by an assumed volume for each oxide, which the added thickness mostly repeats.", "note": "This is one small glass. Its step scatters from glass to glass by 0.6 to 1.2 V, depending on the layer, so only the mean of many is a prediction. A state's shares are as the DFT code divides it among the atoms, and another division would give other shares.", "zero_of_the_shifts": "The blank only adds HfO₂ to HfO₂, which should shift nothing, yet its vacuum step lies 0.26 ± 0.05 V from that of the stack with no layer, for an unknown cause. So the zero of these shifts is unsure by about that much, and those from the blank were mostly more negative than the measured ones.", "threshold_shift_of_all_cells_V": {"mean": -0.515, "standard_error": 0.074, "cells": 128, "mean_from_the_stack_with_no_layer": -0.25}, "r2SCAN": {"vacuum_step_hafnia_less_silica_eV": -1.004, "slab_gap_eV": 4.064, "highest_filled_state_shares": {"O": 0.94, "Si": 0.0, "Hf": 0.03, "P": 0.01, "La": 0.02}, "lowest_empty_state_shares": {"O": 0.42, "Si": 0.0, "Hf": 0.57, "P": 0.0, "La": 0.02}, "threshold_shift_V": -0.489, "largest_force_left_eV_per_angstrom": 0.109, "dopants": {"La": {"effective_coordination_number": 5.49, "oxygen_bond_angstrom": 2.427, "share_of_its_oxygens_on_Si": 0.19, "share_of_its_oxygens_on_Hf": 0.63}, "P": {"effective_coordination_number": 3.99, "oxygen_bond_angstrom": 1.54, "share_of_its_oxygens_on_Si": 0.0, "share_of_its_oxygens_on_Hf": 0.5}}, "Si_O_Si_bridges": 46, "oxygens_on_one_Si": 4, "O_O_bonds": 0}, "HSE06_on_that_structure": {"vacuum_step_hafnia_less_silica_eV": -1.126, "slab_gap_eV": 5.114}, "structure_from_the_learned_potentials": {"cell_angstrom": [10.5, 10.5, 30.0], "elements": "O Si Si O O Si Si O O Si O O Si O O O O O Si O O O O O O O O O Si O O Si O O O Si Si O O O Si O O O Si O O Si O O Si Si Si O Si O O O O Si O O Si Si Si O Si Si O O O O Hf Hf O Hf Hf O O O Hf Hf O O O O O O O O O O Hf O O O Hf Hf Hf O O O O O O Hf O Hf O O O O O O O O O Hf Hf Hf O O O Hf O O O Hf O O Hf Hf Hf O O Hf O O Hf O O Hf O Hf P O O O O O O O O La O La P O O O O O La La La La", "tags": "1000101111101001001100001010101011101111000010000101110001101010001001101211121122121222121222211212211122211212112222212111111212112122221111221111111111111111111111", "positions_angstrom": [[10.335, 0.077, 10.125], [2.773, 7.508, 6.245], [5.548, 6.995, 7.049], [3.584, 1.217, 7.99], [2.597, 1.562, 10.369], [3.217, 6.475, 8.755], [10.415, 4.745, 10.652], [2.546, 3.383, 12.359], [4.331, 10.173, 10.241], [4.661, 9.785, 11.807], [8.319, 2.483, 9.416], [2.497, 7.604, 7.844], [1.702, 2.47, 11.338], [8.548, 8.969, 6.087], [0.393, 4.509, 6.823], [0.474, 9.439, 12.665], [6.854, 7.806, 7.561], [10.115, 5.268, 9.186], [3.922, 1.113, 9.571], [4.641, 8.187, 12.037], [9.142, 8.653, 8.657], [6.147, 5.694, 6.287], [2.276, 0.732, 5.857], [8.913, 0.657, 7.624], [0.875, 3.487, 10.422], [10.33, 0.14, 5.479], [0.669, 1.466, 12.155], [8.212, 4.478, 7.53], [10.335, 0.063, 11.758], [4.796, 1.503, 5.707], [9.105, 4.164, 11.41], [2.027, 4.667, 6.777], [2.834, 6.71, 10.282], [8.778, 0.029, 12.213], [5.169, 2.099, 9.914], [0.05, 9.358, 9.077], [5.375, 3.706, 9.724], [3.8, 0.098, 12.897], [6.178, 10.334, 12.221], [2.151, 7.604, 12.536], [6.69, 4.342, 6.988], [7.545, 0.778, 5.363], [4.416, 7.71, 6.092], [2.776, 3.269, 6.367], [7.441, 0.511, 11.488], [5.593, 3.934, 8.13], [2.401, 5.958, 5.809], [9.656, 5.201, 7.639], [9.346, 6.672, 7.028], [7.43, 2.11, 11.822], [8.824, 0.057, 6.092], [3.993, 4.167, 12.238], [1.519, 7.233, 11.076], [0.818, 8.278, 10.059], [1.202, 10.078, 6.185], [2.55, 5.073, 8.265], [4.798, 6.534, 8.409], [0.5, 6.009, 11.474], [4.184, 4.354, 10.587], [6.364, 1.635, 6.12], [6.717, 4.254, 10.445], [6.475, 1.238, 7.703], [7.923, 3.267, 10.797], [3.366, 1.736, 6.474], [7.773, 1.135, 8.686], [0.888, 9.844, 7.775], [3.698, 7.248, 13.008], [8.456, 7.984, 7.353], [6.737, 3.186, 5.875], [3.941, 5.672, 12.807], [7.403, 0.145, 9.913], [1.851, 8.677, 5.591], [4.507, 9.33, 20.247], [4.571, 2.244, 24.211], [1.752, 7.388, 16.386], [8.355, 1.901, 20.789], [4.034, 5.641, 19.472], [2.82, 1.096, 24.635], [3.85, 7.649, 14.535], [0.844, 2.065, 15.649], [2.818, 10.162, 23.108], [6.323, 10.16, 23.106], [3.1, 2.172, 14.757], [4.571, 3.497, 22.629], [10.218, 5.703, 16.459], [6.323, 8.787, 24.576], [9.821, 8.786, 24.587], [8.082, 8.749, 22.624], [1.897, 5.825, 19.217], [2.819, 6.348, 24.636], [10.043, 5.034, 20.973], [4.571, 0.773, 22.82], [9.818, 4.906, 23.112], [8.07, 6.025, 22.816], [6.322, 1.095, 24.634], [3.773, 6.163, 17.514], [1.665, 5.57, 17.152], [4.57, 7.495, 24.208], [1.13, 3.804, 20.276], [1.063, 8.749, 22.624], [8.073, 3.499, 22.627], [4.44, 7.372, 20.194], [4.534, 0.906, 19.374], [0.072, 9.726, 15.57], [1.07, 0.776, 22.819], [2.817, 4.908, 23.114], [4.569, 6.022, 22.821], [3.781, 8.055, 16.506], [8.219, 0.761, 19.113], [6.322, 3.537, 24.582], [7.647, 8.765, 18.116], [8.073, 0.776, 22.816], [10.396, 2.215, 20.458], [7.889, 5.673, 18.319], [1.07, 3.498, 22.632], [2.816, 8.788, 24.576], [6.32, 6.347, 24.634], [8.073, 2.243, 24.209], [6.32, 4.909, 23.111], [3.419, 0.632, 17.635], [4.572, 8.747, 22.624], [4.793, 3.756, 19.097], [3.003, 4.586, 20.992], [8.014, 5.452, 20.266], [2.408, 2.141, 20.455], [9.572, 10.497, 21.118], [3.133, 9.953, 16.002], [8.072, 7.495, 24.207], [2.665, 9.918, 20.966], [9.816, 3.535, 24.586], [8.296, 9.236, 19.965], [9.153, 4.371, 17.567], [1.067, 7.496, 24.208], [3.827, 9.165, 18.329], [9.817, 6.343, 24.636], [9.821, 10.157, 23.109], [9.82, 1.092, 24.637], [1.068, 6.023, 22.82], [4.409, 2.638, 20.661], [5.805, 8.517, 16.424], [1.444, 0.652, 18.302], [1.017, 0.487, 20.212], [2.82, 3.538, 24.587], [1.07, 2.242, 24.214], [7.27, 8.92, 16.605], [5.047, 1.363, 16.588], [0.481, 3.964, 18.318], [8.827, 7.352, 20.365], [0.014, 9.219, 19.354], [2.77, 2.649, 17.204], [8.168, 8.0, 15.768], [8.364, 2.781, 16.751], [5.082, 3.284, 13.0], [1.786, 0.12, 14.225], [7.527, 10.402, 16.255], [6.492, 2.133, 18.114], [2.182, 2.828, 15.808], [2.044, 4.338, 15.57], [6.362, 2.094, 20.814], [6.232, 5.16, 20.993], [6.441, 9.704, 20.828], [8.312, 3.51, 19.514], [10.29, 7.657, 14.99], [9.801, 0.717, 17.049], [5.307, 1.471, 14.296], [0.679, 7.432, 20.492]]}, "structure_after_r2SCAN": {"cell_angstrom": [10.5, 10.5, 30.0], "elements": "O Si Si O O Si Si O O Si O O Si O O O O O Si O O O O O O O O O Si O O Si O O O Si Si O O O Si O O O Si O O Si O O Si Si Si O Si O O O O Si O O Si Si Si O Si Si O O O O Hf Hf O Hf Hf O O O Hf Hf O O O O O O O O O O Hf O O O Hf Hf Hf O O O O O O Hf O Hf O O O O O O O O O Hf Hf Hf O O O Hf O O O Hf O O Hf Hf Hf O O Hf O O Hf O O Hf O Hf P O O O O O O O O La O La P O O O O O La La La La", "tags": "1000101111101001001100001010101011101111000010000101110001101010001001101211121122121222121222211212211122211212112222212111111212112122221111221111111111111111111111", "positions_angstrom": [[10.392, 0.116, 10.09], [2.773, 7.508, 6.245], [5.548, 6.995, 7.049], [3.584, 1.217, 7.99], [2.585, 1.59, 10.309], [3.217, 6.475, 8.755], [10.443, 4.795, 10.65], [2.639, 3.372, 12.326], [4.363, 10.226, 10.251], [4.68, 9.888, 11.837], [8.348, 2.475, 9.395], [2.497, 7.604, 7.844], [1.758, 2.599, 11.216], [8.548, 8.969, 6.087], [0.393, 4.509, 6.823], [0.752, 9.795, 12.722], [6.854, 7.806, 7.561], [10.115, 5.268, 9.186], [3.944, 1.142, 9.567], [4.57, 8.289, 12.03], [9.142, 8.653, 8.657], [6.147, 5.694, 6.287], [2.276, 0.732, 5.857], [8.913, 0.657, 7.624], [1.044, 3.685, 10.319], [10.33, 0.14, 5.479], [0.58, 1.725, 11.983], [8.212, 4.478, 7.53], [10.433, 0.199, 11.719], [4.796, 1.503, 5.707], [9.188, 4.107, 11.398], [2.027, 4.667, 6.777], [2.82, 6.723, 10.279], [8.882, -0.04, 12.17], [5.166, 2.148, 9.929], [0.05, 9.358, 9.077], [5.408, 3.746, 9.741], [3.87, 0.311, 12.87], [6.248, 10.301, 12.225], [2.109, 7.625, 12.56], [6.69, 4.342, 6.988], [7.545, 0.778, 5.363], [4.416, 7.71, 6.092], [2.776, 3.269, 6.367], [7.511, 0.463, 11.496], [5.593, 3.934, 8.13], [2.401, 5.958, 5.809], [9.656, 5.201, 7.639], [9.346, 6.672, 7.028], [7.523, 2.065, 11.818], [8.824, 0.057, 6.092], [4.071, 4.259, 12.248], [1.525, 7.252, 11.09], [0.804, 8.301, 10.09], [1.202, 10.078, 6.185], [2.55, 5.073, 8.265], [4.798, 6.534, 8.409], [0.465, 6.067, 11.476], [4.24, 4.457, 10.586], [6.364, 1.635, 6.12], [6.782, 4.241, 10.438], [6.475, 1.238, 7.703], [7.976, 3.238, 10.794], [3.366, 1.736, 6.474], [7.773, 1.135, 8.686], [0.888, 9.844, 7.775], [3.675, 7.354, 13.042], [8.456, 7.984, 7.353], [6.737, 3.186, 5.875], [3.942, 5.763, 12.845], [7.434, 0.138, 9.91], [1.851, 8.677, 5.591], [4.603, 10.232, 20.102], [4.643, 3.173, 24.038], [1.859, 8.282, 16.325], [8.435, 2.817, 20.618], [4.156, 6.554, 19.386], [2.892, 2.025, 24.462], [3.895, 7.883, 14.528], [1.034, 2.941, 15.616], [2.889, 11.091, 22.935], [6.395, 11.089, 22.933], [3.336, 2.92, 14.815], [4.642, 4.426, 22.456], [10.381, 6.522, 16.258], [6.394, 9.716, 24.403], [9.892, 9.716, 24.414], [8.153, 9.678, 22.452], [1.99, 6.779, 19.107], [2.89, 7.278, 24.464], [10.111, 5.985, 20.799], [4.642, 1.702, 22.648], [9.89, 5.836, 22.939], [8.142, 6.954, 22.644], [6.393, 2.024, 24.461], [3.9, 7.015, 17.418], [1.798, 6.426, 17.04], [4.642, 8.424, 24.035], [1.202, 4.737, 20.145], [1.134, 9.678, 22.452], [8.145, 4.428, 22.455], [4.616, 8.284, 20.055], [4.572, 1.788, 19.256], [0.21, 10.636, 15.401], [1.141, 1.705, 22.646], [2.889, 5.837, 22.942], [4.641, 6.951, 22.649], [3.902, 8.81, 16.327], [8.272, 1.718, 18.917], [6.394, 4.466, 24.41], [7.646, 9.773, 17.838], [8.144, 1.705, 22.643], [10.469, 3.138, 20.241], [7.979, 6.575, 18.118], [1.141, 4.427, 22.459], [2.888, 9.717, 24.403], [6.392, 7.276, 24.462], [8.144, 3.172, 24.037], [6.392, 5.838, 22.938], [3.555, 1.412, 17.488], [4.643, 9.676, 22.452], [4.873, 4.664, 18.982], [3.087, 5.497, 20.848], [8.081, 6.387, 20.072], [2.462, 3.045, 20.341], [9.64, 11.411, 20.937], [3.37, 10.743, 15.759], [8.144, 8.424, 24.034], [2.721, 10.799, 20.784], [9.888, 4.464, 24.413], [8.359, 10.184, 19.703], [9.274, 5.275, 17.398], [1.139, 8.425, 24.036], [3.994, 9.986, 18.154], [9.889, 7.272, 24.464], [9.892, 11.086, 22.937], [9.892, 2.021, 24.464], [1.14, 6.952, 22.648], [4.466, 3.522, 20.519], [5.9, 9.405, 16.034], [1.577, 1.482, 18.147], [1.105, 1.422, 20.041], [2.892, 4.467, 24.414], [1.141, 3.171, 24.041], [7.373, 9.777, 16.297], [5.241, 2.076, 16.56], [0.6, 4.902, 18.184], [8.862, 8.296, 20.141], [-0.018, 10.165, 19.1], [2.964, 3.491, 17.206], [8.298, 8.782, 15.611], [8.502, 3.67, 16.622], [5.228, 3.398, 12.904], [1.881, 1.026, 14.112], [7.632, 11.215, 15.784], [6.552, 3.181, 17.985], [2.409, 3.648, 15.793], [2.29, 5.156, 15.519], [6.438, 3.019, 20.628], [6.292, 6.11, 20.8], [6.532, 10.633, 20.656], [8.41, 4.448, 19.37], [10.451, 8.493, 14.826], [9.89, 1.586, 16.895], [5.452, 1.623, 14.359], [0.709, 8.386, 20.298]]}, "run_times": ["melt and quench of 2 cells with the learned potential PET-MAD, 64 runs (166 atoms): 2,518 to 6,995 s each on 4 vCPUs (AMD EPYC, Intel Xeon).", "r²SCAN relaxation, 128 runs (166 atoms): 120 to 967 s each on 16 vCPUs (AMD EPYC, Intel Xeon).", "HSE06 single point, 4 runs (166 atoms): 465 to 1,938 s each on 16 vCPUs (AMD EPYC, Intel Xeon)."]}